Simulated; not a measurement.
{"formula": "La6GeAs3S2", "space_group": "C2/m", "property": "plasma frequency and Fermi velocity", "method": {"name": "r²SCAN+rVV10", "program": "The DFT code and BoltzTraP2 26.3.1", "known_error": "In our tests on 28 metals, its plasma frequencies missed the measured ones by 13% in the median and were mostly too high, most of all in the magnets Fe and FeSn, at 1.7 and 2.6 times the measured."}, "notes": ["BoltzTraP2 interpolated the bands from 457 irreducible k-points. The sums over the Fermi surface are at 300 K, without spin–orbit coupling. The plasma frequency is Drude's, unscreened. All electrons are taken to have one mean free path λ, which isn't calculated. Correlations that make electrons heavier are left out."], "values": {"plasma_frequency_eV": 2.6, "rms_fermi_velocity_1e5_m_per_s": 5.62, "resistivity_times_mean_free_path_1e-16_ohm_m2": 42.7, "lowest_plasma_frequency_eV": 2.3, "highest_plasma_frequency_eV": 2.82, "resistivity_times_mean_free_path_along_best_axis_1e-16_ohm_m2": 36.6, "resistivity_times_mean_free_path_along_worst_axis_1e-16_ohm_m2": 54.3}, "structure": {"cell": {"a": 18.771, "b": 4.316, "c": 8.618, "beta": 103.23}, "sites": [["La", "4i", 0.1659, 0, 0.082], ["La", "4i", 0.166, 0, 0.5832], ["La", "4i", 0.4991, 0, 0.7504], ["Ge", "2a", 0, 0, 0], ["As", "2c", 0, 0, 0.5], ["As", "4i", 0.3319, 0, 0.1699], ["S", "4i", 0.331, 0, 0.6626]], "relaxed_in": "r²SCAN+rVV10", "starting_structure": "a calculated one from the Alexandria database"}, "ground_state": {"method": "r²SCAN+rVV10", "program": "dft", "energy_above_hull_meV_per_atom": 15, "magnetic_order": "none"}, "notes_on_the_results": {"notes": ["The plasma frequency is 2.82 eV along b, 2.66 at 2° from the normal to the ab plane and 2.30 at 2° from a, with a root mean square of 2.60. On their own k-mesh, these sums have 0.23 states per eV and atom at the Fermi level.", "The resistivity times λ is 36.6 × 10⁻¹⁶ Ω m² along b, 40.8 normal to the ab plane and 54.3 along a, with a harmonic mean of 42.7."]}, "run_times": {"this_property": ["r²SCAN+rVV10 single point with band energies, 5 runs (12 atoms, 162 k-points): from 16 s (bands at 69 k-points) to 40 s (bands at 457 k-points) on 16 vCPUs (AMD EPYC), summing to 2.4 min.", "BoltzTraP2, band interpolation and Boltzmann transport, 3 runs (12 atoms, 3 bands): from 4 s (69 irreducible k-points) to 5 s (457 irreducible k-points) on 4 vCPUs (AMD EPYC), summing to 13 s.", "Together these used 39 vCPU-minutes."]}}